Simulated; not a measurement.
{"formula": "C16H12N2OS", "space_group": "P-1", "property": "effective masses", "method": {"name": "r²SCAN+rVV10 without spin–orbit coupling or phonons, as the bare bands' conductivity masses, averaged over each edge's carriers at 300 K", "program": "The DFT code and BoltzTraP2 26.3.1"}, "notes": ["A carrier's mass is the harmonic mean over directions.", "The distance to the next band is the least at one k-point, among the states within 0.1 eV of the edge.", "A density-of-states mass gives the effective density of states at 300 K, and can lie under the conductivity mass where a band isn't parabolic.", "Values are capped at 50 mₑ. A heavier mass is only rough, and the interpolation's noise can make it far too light.", "Coordinates of k are in the reciprocal axes of the conventional cell.", "The remaining notes are on the crystal's structure and ground state.", "In a crystal of molecules, the gap in r²SCAN+rVV10 was typically 35 to 45% narrower than by G₀W₀ in our tests."], "caution": "Some of these results are doubtful; see the notes after them.", "structure": {"cell": {"a": 7.021, "b": 9.158, "c": 10.39, "alpha": 76.19, "beta": 80.57, "gamma": 88.24}, "sites": [["C", "2i", -0.0063, 0.1036, 0.3387], ["C", "2i", 0.0534, 0.3958, 0.1835], ["C", "2i", 0.0941, 0.2897, 0.6536], ["C", "2i", 0.1291, 0.6498, 0.7456], ["C", "2i", 0.1589, 0.7964, 0.6684], ["C", "2i", 0.1775, 0.3419, 0.5201], ["C", "2i", 0.1777, 0.1515, 0.2706], ["C", "2i", 0.2087, 0.2976, 0.192], ["C", "2i", 0.2138, 0.243, 0.7492], ["C", "2i", 0.2378, 0.8556, -0.0026], ["C", "2i", 0.2437, 0.953, 0.0824], ["C", "2i", 0.3357, 0.7227, 0.0139], ["C", "2i", 0.3777, 0.3462, 0.4878], ["C", "2i", 0.3552, 0.9159, 0.1826], ["C", "2i", 0.4117, 0.2533, 0.7054], ["C", "2i", 0.4522, 0.6802, 0.1166], ["H", "2i", 0.0282, 1.0108, 0.602], ["H", "2i", 0.0617, 0.7141, 0.3176], ["H", "2i", 0.0763, 0.5096, 0.1223], ["H", "2i", 0.0893, 0.3793, 0.4424], ["H", "2i", 0.1546, 0.8868, 0.9156], ["H", "2i", 0.1645, 0.0569, 0.0706], ["H", "2i", 0.1568, 0.2032, 0.8548], ["H", "2i", 0.2471, 0.5708, 0.7519], ["H", "2i", 0.3, 0.8325, 0.612], ["H", "2i", 0.3312, 0.6452, 0.9505], ["H", "2i", 0.3514, 0.3357, 0.14], ["H", "2i", 0.4471, 0.3882, 0.3844], ["O", "2i", 0.456, 0.4374, 0.8585], ["N", "2i", 0.4608, 0.7865, 0.196], ["N", "2i", 0.4948, 0.3038, 0.5792], ["S", "2i", 0.3735, 0.0263, 0.297]], "relaxed_in": "r²SCAN+rVV10", "starting_structure": "a measured one from the Crystallography Open Database"}, "values": {"electron_mass_mₑ": 12, "electron_masses_by_direction_mₑ": {"at 21° from [10−1]": 6.5, "at 12° from b": 17, "at 20° from [101]": 26}, "electron_density_of_states_mass_mₑ": 10, "effective_density_of_conduction_states_at_300_K_per_cm3": 8.4e+20, "conduction_bottom_at": "Γ", "distance_to_the_next_conduction_band_eV": 0.01, "hole_mass_mₑ": 16, "hole_masses_by_direction_mₑ": {"at 3° from b": 10, "at 16° from [10−1]": 13, "at 22° from a": "over 50"}, "hole_density_of_states_mass_mₑ": 7.7, "effective_density_of_valence_states_at_300_K_per_cm3": 5.4e+20, "valence_top_at": "zone-boundary point k = (0.5, −0.5, 0)", "distance_to_the_next_valence_band_eV": 0.15}, "ground_state": {"method": "r²SCAN+rVV10", "program": "dft", "energy_above_hull_meV_per_atom": 235, "magnetic_order": "none"}, "notes_on_the_results": {"notes": ["Holes, whose edge lies at the zone-boundary point k = (0.5, −0.5, 0): 10.1 mₑ at 3° from b, 12.8 at 16° from [10−1] and 95 at 22° from a, with a harmonic mean of 16.0. Their density-of-states mass, with all bands and valleys, is 7.70 mₑ. At the edge's own wavevector, the next band lies 0.24 eV lower. Among the states within 0.1 eV of the edge, that vertical distance falls to about 0.15 eV.", "HSE06 puts the conduction bottom at zone-boundary point k = (0.5, 0.5, 0.5), so the electrons' masses may differ from these.", "The remaining notes are on the crystal's structure and ground state.", "Its volume ends 5% smaller than in the measured structure from which it began. The calculation leaves out thermal and zero-point expansion."], "on_the_method": {"known_error": "We have no test on crystals of molecules or on bands as narrow as its electrons' and holes', whose masses depend strongly on the functional, and whose real carriers often hop as small polarons."}}, "run_times": {"this_property": ["r²SCAN+rVV10 single point with band energies, 5 runs (64 atoms, 18 k-points): from 8 s (bands at 1 k-point) to 67 s (bands at 320 k-points) on 16 vCPUs, summing to 3.2 min.", "BoltzTraP2, band interpolation and Boltzmann transport (64 atoms, 6 bands, 304 irreducible k-points): 2 s on 4 vCPUs (AMD EPYC).", "Together these used 51 vCPU-minutes."]}}